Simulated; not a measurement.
{"formula": "CePtGe", "space_group": "Pmmn", "property": "orbital make-up of the electronic states", "method": {"name": "r²SCAN, with Löwdin's projections of the states", "program": "our DFT code", "known_error": "In our tests on 61 crystals, our DFT code and VASP agreed within 0.05 eV on a centre and 1 point on a share nine times in ten, but another choice of orbitals often changes a share by 10 to 60% of itself, and typically moves a centre by 0.1 eV, or by 0.3 for an early metal's d and 0.7 for a metal's p."}, "notes": ["Our DFT code projects the states on free atoms' orbitals, made orthogonal by Löwdin's method, and our own script averages over energy, so counts and shares are approximate.", "A shell's centre is the mean energy of the middle 80% of its filled states, over all its element's atoms, and its marks are the means around their 10% and 90% points. Its count includes its share of the bonds, so a formally empty shell has one too.", "Energies are from the Fermi level, and states are counted down to −12 eV, or −17 for Ce 5d, Ge 4s and Ge 4p. A shell may have gaps between its marks, so its centre is a mean and needn't be a level. Weight in a distant band can pull a mark far out, and the centre too.", "Densities of states are of both spins, and are converged to about 5%, except beside narrow peaks and in dips. Those at the Fermi level are averaged over about 0.1 eV, so beside a steep edge they take in its tail.", "The rest of the states lies in shells that aren't named, such as most elements' outer s, or in no orbital, as between the atoms. Most metals' empty p shells aren't projected on, so their neighbours' counts and shares take in part of that weight.", "The d shell of Ce is wide enough to take in part of the neighbours' states, so its weight in the filled states and at the Fermi level can be too high.", "These states are calculated without spin–orbit coupling, which would split Ce 4f and Pt 5d.", "The remaining notes are on the crystal's structure and ground state.", "r²SCAN leaves the 4f electron of trivalent Ce at the Fermi level, which can make an insulator a metal. A partly filled 4f shell has several states in r²SCAN, and a calculation can end in one that is up to 0.1 eV per atom above the lowest.", "r²SCAN can give a metal moments that are too large, or that the real one lacks, and can choose the wrong order."], "caution": "The crystal's structure or ground state is in some doubt; see the notes after the results.", "values": {"filled_shells": {"Ce 5d": {"electrons_per_atom": 2.2, "centre_eV": -2.94, "lower_mark_eV": -7.4, "upper_mark_eV": -0.5}, "Ce 4f": {"electrons_per_atom": 1.2, "centre_eV": -0.4, "lower_mark_eV": -2.4, "upper_mark_eV": 0.0}, "Pt 5d": {"electrons_per_atom": 8.9, "centre_eV": -3.57, "lower_mark_eV": -4.8, "upper_mark_eV": -2.1}, "Ge 4s": {"electrons_per_atom": 1.4, "centre_eV": -8.79, "lower_mark_eV": -10.1, "upper_mark_eV": -3.5}, "Ge 4p": {"electrons_per_atom": 2.8, "centre_eV": -2.96, "lower_mark_eV": -5.3, "upper_mark_eV": -0.6}}, "states_at_the_fermi_level_per_eV_per_atom": 0.78, "mean_states_per_eV_per_atom_in_ranges_from_the_fermi_level": {"−1.5 to 0 eV": 0.77, "−0.3 to 0 eV": 1.12, "0 to 0.3 eV": 0.44, "0 to 1.5 eV": 1.85}, "shares_at_the_fermi_level_percent": {"Ce 4f": 73, "Ce 5d": 11, "Ge 4p": 8, "Pt 5d": 5, "the rest": 3}, "states_at_the_fermi_level_per_eV_per_atom_of_its_element": {"Ce 5d": 0.25, "Ce 4f": 1.71, "Pt 5d": 0.12, "Ge 4s": 0.01, "Ge 4p": 0.2}}, "structure": {"origin_choice": 2, "cell": {"a": 4.465, "b": 14.747, "c": 7.606}, "sites": [["Ce", "2a", 0.25, 0.25, 0.2031], ["Ce", "2b", 0.25, 0.75, 0.2124], ["Ce", "4e", 0.25, 0.0034, 0.2841], ["Pt", "4e", 0.25, 0.1378, 0.5755], ["Pt", "4e", 0.25, 0.6041, 0.9183], ["Ge", "4e", 0.25, 0.1036, 0.9095], ["Ge", "4e", 0.25, 0.6555, 0.5888]], "relaxed_in": "r²SCAN", "starting_structure": "a calculated one from the Materials Project"}, "ground_state": {"method": "r²SCAN", "program": "our DFT code", "energy_above_hull_meV_per_atom": 0, "magnetic_order": "ferrimagnetic", "kind_of_order_is_decided_in_this_method": false}, "notes_on_the_results": {"notes": ["Within 1.5 eV of the Fermi level the density of states, per eV and atom and averaged over about 0.1 eV, is highest (4.63) at the upper end of that range. Within 1.5 eV of the Fermi level it is lowest (0.38) at +0.20 eV.", "The remaining notes are on the crystal's structure and ground state.", "The magnetic order is undecided, since the lowest states are too close to rank with confidence.", "In its magnetic order, a distortion shifts atoms by up to 0.06 Å, which is averaged out in the structure that is given."]}, "run_times": {"this_property": ["Our DFT code, r²SCAN single point with density of states, with its SCF unconverged, 2 runs (24 atoms, 675-point k-mesh for the density of states, spin-polarised): 20 min (120 k-points) and 1.8 h (336 k-points) on 16 vCPUs (AMD EPYC).", "Our DFT code, r²SCAN single point with density of states, 2 runs (24 atoms, 675-point k-mesh for the density of states, spin-polarised): 47 min (120 k-points) and 3.5 h (336 k-points) on 32 vCPUs.", "Together these used 173 vCPU-hours."]}}